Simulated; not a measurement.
{"formula": "FeV(PO4)2F2", "space_group": "P-1", "property": "magnetic ordering temperature, exchange couplings and magnons", "method": {"name": "r²SCAN+U (U = 2.5 eV on Fe and 1 eV on V) fit to collinear orders' energies, with a classical Monte Carlo", "program": "The DFT code and UppASD 6.0.2", "known_error": "On oxides and fluorides with a U it was mostly too low, and came within a quarter of the measured ordering temperature for 7 of 9 in our first test but only 1 of 11 in a second, where it gave 0.1 to 2 times the measured one, and it was far too high for a ferromagnetic iodide."}, "notes": ["The couplings are from the energies of collinear orders, with the relaxed crystal held. 14 runs were made, in cells of up to 28 atoms. The k-meshes have 30 to 36 points.", "They are fitted to E = −Σ J e·e over pairs of unit vectors, so a positive J favours parallel spins. There are 7 couplings, out to 7.5 Å, which take in those of longer bonds. The fit has no separate term for one bond within that reach, at 7.45 Å, so its coupling is either missing or taken in by others. They have as many terms as there are energies, so nothing tests the fit.", "The magnons are from linear spin-wave theory without anisotropy.", "The Curie–Weiss temperature is much rougher than an ordering temperature, and can have the wrong sign where couplings compete.", "A coupling's neighbours are the number of such pairs that an atom of its first site has, on average.", "With the same couplings, quantum spins S would have mean-field and Curie–Weiss temperatures (S + 1)/S times as large as these classical ones.", "With a U the couplings and magnons may still be too strong. Classical spins order too low, which can hide that in the temperature.", "The remaining notes are on the crystal's structure and ground state.", "In our tests on oxides, the gap in r²SCAN with a U missed measured ones by 0.5 eV on average, and was about as often too wide as too narrow.", "r²SCAN+U can choose the wrong magnetic order, or give one to a crystal that really has none."], "caution": "The crystal's structure or ground state is in some doubt; see the notes after the results.", "values": {"neel_temperature_K": null, "mean_field_temperature_K": 32, "curie_weiss_temperature_K": -33, "model_keeps_the_order": true, "magnon_bandwidth_meV": 3.4, "fastest_magnon_speed_km_per_s": 2.4, "slowest_magnon_speed_km_per_s": 0.28, "mean_spins_with_what_they_induce_μB": {"Fe": 5.0}, "chief_couplings": [{"pair": "Fe–Fe", "distance_Å": 5.03, "neighbours": 2, "spins": "opposed", "J_meV": -0.08}, {"pair": "Fe–Fe", "distance_Å": 5.19, "neighbours": 2, "spins": "opposed", "J_meV": -3.12}, {"pair": "Fe–Fe", "distance_Å": 6.99, "neighbours": 2, "spins": "parallel", "J_meV": 0.02}, {"pair": "Fe–Fe", "distance_Å": 7.25, "neighbours": 2, "spins": "opposed", "J_meV": 0.0}, {"pair": "Fe–Fe", "distance_Å": 7.34, "neighbours": 2, "spins": "parallel", "J_meV": -0.04}, {"pair": "Fe–Fe", "distance_Å": 7.36, "neighbours": 2, "spins": "opposed", "J_meV": -0.97}, {"pair": "Fe–Fe", "distance_Å": 7.5, "neighbours": 2, "spins": "parallel", "J_meV": -0.01}]}, "structure": {"cell": {"a": 5.028, "b": 5.189, "c": 7.253, "alpha": 109.95, "beta": 107.28, "gamma": 93.64}, "sites": [["Fe", "1a", 0, 0, 0], ["V", "1h", 0.5, 0.5, 0.5], ["P", "2i", 0.0827, 0.3745, 0.746], ["O", "2i", 0.1458, 0.1431, 0.824], ["O", "2i", 0.1624, 0.664, 0.9136], ["O", "2i", 0.2389, 0.6834, 0.3847], ["O", "2i", 0.2453, 0.3637, 0.5914], ["F", "2i", 0.3639, 0.1929, 0.2497]], "relaxed_in": "r²SCAN+U (U = 2.5 eV on Fe and 1 eV on V)", "starting_structure": "a calculated one from the Materials Project"}, "ground_state": {"method": "r²SCAN+U", "program": "dft", "energy_above_hull_meV_per_atom": 46, "magnetic_order": "antiferromagnetic"}, "notes_on_the_results": {"notes": ["All of one atom's couplings add up to: Fe +8.30 meV. In such a sum each counts as positive where it favours this order. In the model, parallel spins lie 8.4 meV per spin above this order, with the structure held.", "In the model this order is stable against every small turn, so no spiral, canting or other order lies lower.", "In a classical Monte Carlo (UppASD) it orders at 16 K, against 32 K in mean field. In one direction the order has next to no stiffness, so the Monte Carlo's figure depends much on the shape of the sample that was simulated, and isn't given as a value.", "The remaining notes are on the crystal's structure and ground state.", "Started from a learned potential's guess instead, DFT relaxes the crystal into another form, with space group P-1 and 11.62 Å³ per atom, which is 5 meV per atom lower."]}, "run_times": {"this_property": ["r²SCAN+U single point, 14 runs (28 atoms, spin-polarised): from 8 s (30 k-points) to 25 s (36 k-points) on 16 vCPUs, summing to 3.2 min.", "UppASD, classical Heisenberg Monte Carlo temperature scan with the model's ground state and spin waves (2 spins and 14 couplings per cell, supercells of some thousands of spins): 44 s on 16 vCPUs (AMD EPYC).", "Together these used 63 vCPU-minutes."]}}